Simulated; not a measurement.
{"formula": "C2H6F3NOSi", "space_group": "P2_1/c", "property": "effective masses", "method": {"name": "r²SCAN+rVV10 without spin–orbit coupling or phonons, as the bare bands' conductivity masses, averaged over each edge's carriers at 300 K", "program": "The DFT code and BoltzTraP2 26.3.1"}, "notes": ["A carrier's mass is the harmonic mean over directions.", "The distance to the next band is the least at one k-point, among the states within 0.1 eV of the edge.", "A density-of-states mass gives the effective density of states at 300 K, and can lie under the conductivity mass where a band isn't parabolic.", "Values are capped at 50 mₑ. A heavier mass is only rough, and the interpolation's noise can make it far too light.", "Coordinates of k are in the reciprocal axes of the conventional cell.", "The remaining notes are on the crystal's structure and ground state.", "In a crystal of molecules, the gap in r²SCAN+rVV10 was typically 35 to 45% narrower than by G₀W₀ in our tests."], "caution": "Some of these results are doubtful; see the notes after them.", "values": {"electron_mass_mₑ": 1.6, "electron_masses_by_direction_mₑ": {"along b": 0.83, "at 5° from the normal to the ab plane": 2.4, "at 5° from a": 4.5}, "electron_density_of_states_mass_mₑ": 1.7, "effective_density_of_conduction_states_at_300_K_per_cm3": 5.6e+19, "conduction_bottom_at": "Γ", "distance_to_the_next_conduction_band_eV": 0.09, "hole_mass_mₑ": 26, "hole_masses_by_direction_mₑ": {"at 16° from c": 15, "along b": 33, "at 16° from the normal to the bc plane": "over 50"}, "hole_density_of_states_mass_mₑ": 18, "effective_density_of_valence_states_at_300_K_per_cm3": 2e+21, "valence_top_at": "near k = (0.29, 0.02, −0.24)", "distance_to_the_next_valence_band_eV": 0.0}, "structure": {"cell": {"a": 5.676, "b": 9.552, "c": 10.354, "beta": 107.68}, "sites": [["N", "4e", 0.1753, 0.1389, 0.2731], ["H", "4e", 0.0302, 0.5392, 0.1164], ["H", "4e", 0.0161, 0.1939, 0.0693], ["H", "4e", 0.0069, 0.0135, 0.1101], ["H", "4e", 0.1975, 0.6328, 0.3465], ["H", "4e", 0.1974, 0.5649, 0.8417], ["H", "4e", 0.2913, 0.0634, 0.4715], ["Si", "4e", 0.4297, 0.2191, 0.8079], ["C", "4e", -0.0133, 0.12, 0.1428], ["C", "4e", 0.1567, 0.0379, 0.3749], ["O", "4e", 0.1507, 0.2161, 0.8252], ["F", "4e", 0.359, 0.6866, 0.0955], ["F", "4e", 0.4529, 0.2177, 0.6586], ["F", "4e", 0.4679, 0.5661, 0.6421]], "relaxed_in": "r²SCAN+rVV10", "starting_structure": "a measured one from the Crystallography Open Database"}, "ground_state": {"method": "r²SCAN+rVV10", "program": "dft", "energy_above_hull_meV_per_atom": 318, "magnetic_order": "none"}, "notes_on_the_results": {"notes": ["Holes, whose edge lies at a point near k = (0.29, 0.02, −0.24): 15.1 mₑ at 16° from c, 32.9 along b and 54 at 16° from the normal to the bc plane, with a harmonic mean of 26.0. Their density-of-states mass, with all bands and valleys, is 18.2 mₑ. At the edge's own wavevector, the next band lies 0.06 eV lower. Among the states within 0.1 eV of the edge, that vertical distance falls to zero.", "The remaining notes are on the crystal's structure and ground state.", "Its volume ends 9% smaller than in the measured structure from which it began. The calculation leaves out thermal and zero-point expansion."], "on_the_method": {"known_error": "We have no test on crystals of molecules or on bands as narrow as its holes', whose masses depend strongly on the functional, and whose real carriers often hop as small polarons."}}, "run_times": {"this_property": ["r²SCAN+rVV10 single point with band energies, 6 runs (56 atoms, 20 k-points): from 9 s (bands at 1 k-point) to 1.8 min (bands at 320 k-points) on 16 vCPUs (Intel Xeon), summing to 5.4 min.", "BoltzTraP2, band interpolation and Boltzmann transport (56 atoms, 8 bands, 422 irreducible k-points): 4 s on 4 vCPUs (AMD EPYC).", "Together these used 86 vCPU-minutes."]}}